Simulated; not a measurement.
{"formula": "LiPd6Be5", "space_group": "Immm", "property": "relaxed structure and formation energy", "method": {"name": "r²SCAN", "program": "dft", "known_error": "On alloys and other crystals with few anions or none in our tests, it missed measured formation enthalpies by 0.05 eV per atom and volumes by 1.5% on average. Its competing phases and elements may have used any of our builds. Put on one zero, their energies agreed within 0.13 meV per atom in nine of ten, but about one magnetic run in fifty ended in another state."}, "notes": ["A learned potential took the relaxation's first steps, and DFT finished it. No distortion of lower symmetry was looked for, except any that an order of spins or orbitals brings, so the crystal may be unstable against one.", "The hull is built from a list of measured and predicted phases of these elements, in the same method. Most of those were relaxed by a learned potential and then loosely by DFT, which in a few left the potential's cell as it was.", "In our tests the cohesive energies of 22 transition metals missed by 0.4 eV per atom on average, and a compound carries its elements' errors in proportion.", "The states at the Fermi level are averaged over about 0.1 eV.", "A label such as Pd1 counts that element's sites, in the structure's order.", "The formation energy is relative to bcc Li, fcc Pd (ferromagnetic in r²SCAN, unlike the real metal; the moments lower that metal by about 10 meV per Pd atom) and hcp Be.", "Our list of phases has no other structure of this formula, so none was compared."], "structure": {"cell": {"a": 3.996, "b": 5.641, "c": 11.975}, "sites": [["Li", "2a", 0, 0, 0], ["Pd", "4h", 0, 0.2438, 0.5], ["Pd", "8l", 0, 0.2531, 0.1692], ["Be", "2d", 0.5, 0, 0.5], ["Be", "4i", 0, 0, 0.3332], ["Be", "4j", 0.5, 0, 0.1645]], "relaxed_in": "r²SCAN", "before_relaxation": {"source": "a calculated one from the Alexandria database", "space_group": "Immm", "cell": {"a": 4.003, "b": 5.75, "c": 12.004}, "sites": [["Li", "2a", 0, 0, 0], ["Pd", "4h", 0, 0.2429, 0.5], ["Pd", "8l", 0, 0.2535, 0.1692], ["Be", "2d", 0.5, 0, 0.5], ["Be", "4i", 0, 0, 0.3328], ["Be", "4j", 0.5, 0, 0.165]]}}, "values": {"formation_energy_eV_per_atom": -0.581, "energy_above_hull_meV_per_atom": 0, "cohesive_energy_eV_per_atom": 4.35, "band_gap_eV": 0.0, "states_at_fermi_level_per_eV_per_atom": 0.23, "unenhanced_sommerfeld_coefficient_mJ_per_K2_per_mol_of_atoms": 0.55, "density_g_per_cm3": 8.49, "volume_Å3_per_atom": 11.25, "magnetic_order": "none", "dimensions_of_bonding": 3, "is_polar": false, "nearest_neighbours_Å": {"Pd–Be": 2.43, "Li–Pd": 2.47}, "neighbours": {"Li": "8 Pd (4 at 2.47 and 4 at 2.48 Å) and 6 Be (4 at 2.81 and 2 at 2.82 Å)", "Pd1": "6 Be (4 at 2.43 and 2 at 2.44 Å), 2 Li at 2.47 Å and 6 Pd (1 at 2.75, 4 at 2.85 and 1 at 2.89 Å)", "Pd2": "7 Be (2 at 2.43, 2 at 2.44 and 3 at 2.46 Å), 1 Li at 2.48 Å and 6 Pd at 2.78 to 2.86 Å", "Be1": "8 Pd (4 at 2.43 and 4 at 2.46 Å), 2 Li at 2.82 Å and 4 Be at 2.83 Å", "Be2": "8 Pd (4 at 2.43 and 4 at 2.44 Å) [cube]", "Be3": "8 Pd (2 at 2.43, 2 at 2.44 and 4 at 2.46 Å) and 2 Li at 2.81 Å"}, "shortest_distances_of_other_pairs_Å": {"Be–Be": 2.82, "Li–Li": 4.0}, "lowest_mixture_of_other_formulas": [{"formula": "LiPd4Be3", "space_group": "I4/mmm", "share_of_atoms": 0.667, "formation_energy_eV_per_atom": -0.578, "structure_is_by_analogy": true}, {"formula": "PdBe", "space_group": "Pm-3m", "share_of_atoms": 0.333, "formation_energy_eV_per_atom": -0.576, "structure_is_from": "the Materials Project"}], "energy_above_that_mixture_meV_per_atom": -4}, "notes_on_the_results": {"notes": ["The relaxed crystal is itself among the listed phases, one from Alexandria.", "No lower state came from starting with parallel spins."]}, "run_times": {"relaxation_and_ground_state": ["The learned potential PET-MAD, first guess at the structure, which DFT may not use (12 atoms): 13 s on 4 vCPUs (Intel Xeon).", "r²SCAN single point, 5 runs (12 atoms): from 7 s (243 k-points, light settings) to 15 s (648 k-points) on 4 vCPUs, summing to 51 s.", "r²SCAN relaxation, 2 runs (12 atoms): 14 s (320 k-points, 8 steps) and 22 s (648 k-points, 5 steps) on 16 vCPUs (Intel Xeon).", "r²SCAN single point with band energies (12 atoms, 320 k-points, bands at 249 k-points): 6 s on 16 vCPUs (AMD EPYC).", "Together these used 15 vCPU-minutes."]}}